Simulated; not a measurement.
{"property": "core-level binding energies and their shifts (XPS)", "surface": "bare W(110)", "species": "EtI (iodoethane), adsorbed whole. Its I is bonded to 2 W of the surface.", "structure_from": "r²SCAN+rVV10 in our DFT code relaxed it, after a search with a learned potential. It's the lowest structure found in which the adsorbate stays whole, but the search also met a lower product of a reaction. In that functional it lies at -1.55 eV from the clean slab and the free adsorbate.", "series": ["Core levels after adsorption of ethyl compounds, EtX, on bare W(110), changing the head group X", "Core levels after adsorption of EtI on the close-packed faces of bare metals, changing the metal", "Core levels after adsorption of EtI on the metals, nitrides and oxides that meet in selective deposition, changing the surface"], "slab": "The slab was cut from the bulk crystal, with 4 atomic layers. The lowest 2 are held at the bulk's places. Here its cell has 64 W, 2 C, I and 5 H in all, on 1.13 nm², which makes 0.88 of the added species per nm².", "definition": "A binding energy is the energy that takes one electron out of that atom's core shell, with the other electrons relaxed and the nuclei held, as in the main line of an X-ray photoelectron spectrum (XPS). It counts from the Fermi level. For a shift from a gas, the clean face's work function is added. A shift is this line less the other, so that a positive one is a higher binding energy. Its initial-state part is the change in the depth of the shell's Kohn–Sham level without a hole, and its final-state part is the rest, which is negative where the hole is better screened. Satellites, multiplets and vibrations are left out.", "method": "Plane-wave PAW DFT in VASP 6.6.1, in r²SCAN, RPBE and PBEsol, all on that one structure, with a cutoff of 450 eV, real-space projectors, Gaussian smearing of 0.15 eV, a Γ-centred 3×3 mesh, and the Coulomb kernel cut off across the vacuum. The PAW files are W_sv_GW, C, I and H. Each energy is the difference of two self-consistent total energies, with and without the hole (ΔSCF). The hole is spherical and has no spin, and the rest of the core is frozen. The runs have no spin. The electron goes to the Fermi level. Our own classical correction, for a charge and its mirror image with the calculated dipole, takes out the repulsion of the hole's periodic images. Charges are Bader's, from critic2, and count the hole's own. They're only a rough guide to a shift, since a hole makes its atom's basin swell, and the border between two atoms of one element moves easily. So a species' gain of Bader electrons overstates what the hole draws from the slab, most of all where its atom is bonded to the surface. A bond here is a distance within about 0.4 Å of the sum of two covalent radii.", "scale": "The calculation gives only differences, so each functional is made to match one measured line of each element, which no shift depends on: I 3d5/2 at 627.56 eV in HI gas (as given by Beach, 1985); C 1s at 290.84 eV in CH4 gas (as given by Wang and Chong, 2025); W 4f7/2 at 31.4 eV from the Fermi level in tungsten (as given by the X-Ray Data Booklet).", "known_errors": "Our lab check was on faces of metals, clean and with atoms or small molecules. r²SCAN missed 19 measured shifts of the substrate's own top atoms by 0.07 eV on average, or 20% of their mean size (RPBE by 0.06 eV and PBEsol by 0.06 eV), and by 0.1 at most, and had the right sign in 15 of the 15 of 0.2 eV or more. It missed 34 binding energies by 0.20 eV on average, or 0.05% (RPBE by 0.26 eV and PBEsol by 0.27 eV), and by 0.7 at most. In a change of those from one species or surface to another it missed by 0.29 eV, or 23% of the changes' mean size. That met our own marks. It had no case like this one, with such a species on this sort of substrate, so these values' errors may be larger. On the molecules by which we chose the PAW files, r²SCAN's shifts differed on average from those of all-electron PySCF, whose whole core relaxes, by 0.05 eV for I (1%; 3 molecules; 0.32 eV in the final-state part alone), 0.05 eV for C (1%; 10 molecules; 0.03 eV in the final-state part alone) and 0.07 eV for W (1%; 4 molecules; 0.03 eV in the final-state part alone). In tests on Al, Cu or Ru, a line moved by 0.02 eV on average and 0.07 at most with the holes twice as far apart, at the same coverage (6 holes, in PBEsol); by 0.01 eV on average and 0.02 at most with a finer k-mesh (6 holes, in PBEsol); by 0.04 eV on average and 0.14 at most with a cutoff of 600 eV and exact projectors (6 holes, in r²SCAN). At the top of a tall species the holes' distance moved one by 0.11 eV. No thicker slab of a metal was tested. No shift of a surface species from a free molecule was checked against measurements, and such a one also has the error of the face's vacuum level. The lines are for this coverage, and include the field of the species in the other cells. In three PBEsol tests outside metals, a quarter of the coverage moved a line by 0.14 to 0.37 eV, or 14 to 27% of the species' change to the vacuum level. A line also depends on its structure: bonds 0.02 Å shorter moved one molecule's Hf 4f by 0.22 eV.", "substrate": {"about": "Its own lines are of a hole in a supercell of 64 atoms of the bulk crystal, at the slab's calculated lattice. The scales' crystals have lattices of their own, so even a pure metal's line can differ a little from the one that sets its scale.", "binding_energy_eV": {"W 4f7/2": {"r²SCAN": 31.39, "RPBE": 31.39, "PBEsol": 31.39}}, "clean_face's_work_function_eV": {"r²SCAN": 4.92, "RPBE": 4.68, "PBEsol": 4.92}, "work_function_with_the_species_in_r²SCAN_eV": 3.95}, "lines": [{"line": "I 3d5/2", "atom": "I1", "which_is": "I in EtI, bonded to C, and to 2 W of the surface", "atoms_like_it_with_itself": 1, "bond_lengths_ang": {"C": [2.26], "surface W": [2.81, 2.81]}, "height_over_the_clean_face's_outermost_heavy_atom_ang": 2.5, "binding_energy_eV": {"r²SCAN": 620.8, "RPBE": 620.8, "PBEsol": 620.78}, "shifts": [{"from": "free EtI's I bonded to C", "eV": {"r²SCAN": -0.61, "RPBE": -0.86, "PBEsol": -0.7}, "initial-state_part_in_r²SCAN_eV": 2.63, "final-state_part_in_r²SCAN_eV": -3.24}], "in_r²SCAN": {"bader_charge_without_and_with_the_hole_e": [-0.06, 0.1], "species'_gain_of_bader_electrons_with_the_hole": 0.8, "correction_for_the_hole's_images_already_included_eV": 0.0}}, {"line": "C 1s", "atom": "C2", "which_is": "C in EtI, bonded to 2 H, C and I", "atoms_like_it_with_itself": 1, "bond_lengths_ang": {"H": [1.09, 1.09], "C": [1.5], "I": [2.26]}, "height_over_the_clean_face's_outermost_heavy_atom_ang": 3.5, "binding_energy_eV": {"r²SCAN": 283.96, "RPBE": 283.97, "PBEsol": 284.05}, "shifts": [{"from": "free EtI's C bonded to 2 H, C and I", "eV": {"r²SCAN": -2.76, "RPBE": -2.86, "PBEsol": -2.7}, "initial-state_part_in_r²SCAN_eV": 0.77, "final-state_part_in_r²SCAN_eV": -3.53}], "in_r²SCAN": {"bader_charge_without_and_with_the_hole_e": [-0.17, -1.12], "species'_gain_of_bader_electrons_with_the_hole": 0.9, "correction_for_the_hole's_images_already_included_eV": -0.01}}, {"line": "C 1s", "atom": "C3", "which_is": "C in EtI, bonded to 3 H and C", "atoms_like_it_with_itself": 1, "bond_lengths_ang": {"H": [1.09, 1.09, 1.1], "C": [1.5]}, "height_over_the_clean_face's_outermost_heavy_atom_ang": 3.8, "binding_energy_eV": {"r²SCAN": 284.91, "RPBE": 284.92, "PBEsol": 284.86}, "shifts": [{"from": "free EtI's C bonded to 3 H and C", "eV": {"r²SCAN": -1.28, "RPBE": -1.43, "PBEsol": -1.33}, "initial-state_part_in_r²SCAN_eV": 0.94, "final-state_part_in_r²SCAN_eV": -2.22}], "in_r²SCAN": {"bader_charge_without_and_with_the_hole_e": [-0.05, -1.12], "species'_gain_of_bader_electrons_with_the_hole": 0.55, "correction_for_the_hole's_images_already_included_eV": -0.08}}, {"line": "W 4f7/2", "atom": "W4", "which_is": "surface W bonded to 10 W, and to I of the species", "atoms_like_it_with_itself": 2, "bond_lengths_ang": {"W": "2.71 to 3.19", "species I": [2.81]}, "height_over_the_clean_face's_outermost_heavy_atom_ang": 0.0, "binding_energy_eV": {"r²SCAN": 31.19, "RPBE": 31.2, "PBEsol": 31.22}, "shifts": [{"from": "the substrate's own line", "eV": {"r²SCAN": -0.2, "RPBE": -0.19, "PBEsol": -0.18}, "initial-state_part_in_r²SCAN_eV": -0.04, "final-state_part_in_r²SCAN_eV": -0.16}], "in_r²SCAN": {"bader_charge_without_and_with_the_hole_e": [0.04, -0.54], "correction_for_the_hole's_images_already_included_eV": 0.0}}], "agreement_of_the_functionals": {"shifts_whose_sign_they_agree_on": 4, "shifts_whose_sign_they_disagree_on": 0, "their_mean_span": "0.15 eV, or 12% of the shifts' mean size"}, "clean_face's_top_atoms'_binding_energies_in_r²SCAN_eV": ["W bonded to 10 W, 0.0 Å deep: 31.16", "W bonded to 14 W, 2.2 Å deep: 31.40"], "structure": {"about": "In Å, with z along the outward normal. The atoms with lines are numbered, and the rest of the species and the slab's nearest atoms follow.", "cell_ang": [[10.951, 0.0, 0.0], [-3.65, 10.325, 0.0], [0.0, 0.0, 22.0]], "atoms": ["I1 0.00 0.00 0.00", "C2 0.10 -1.99 1.08", "C3 1.53 -2.38 1.34", "W4 1.40 -0.22 -2.43", "H 1.56 -3.38 1.77", "H 2.02 -1.69 2.04", "H 2.11 -2.41 0.42", "H -0.50 -1.81 1.97", "H -0.42 -2.64 0.38", "W 4.11 -0.21 -2.48", "W 0.46 -1.49 -4.63", "W 2.28 -2.80 -2.48", "W 2.29 1.09 -4.65", "W 0.46 2.42 -2.50", "W -1.40 -0.19 -2.43", "W -0.46 -2.81 -2.51", "W 3.19 -1.49 -4.64", "W -0.45 1.08 -4.63", "W 3.20 2.38 -2.48"]}, "run_times": ["the ground state of a slab in VASP, in PBEsol and then RPBE and then r²SCAN (72 atoms): 11,403 s on 16 vCPUs (Intel Xeon).", "a core hole of a slab in VASP, in PBEsol and then RPBE and then r²SCAN, 4 runs (72 atoms): 4,487 to 19,535 s each on 16 vCPUs (AMD EPYC, Intel Xeon)."]}